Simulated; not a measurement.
{"formula": "Ag8ZnGa6", "space_group": "R-3", "property": "Bader charges", "method": {"name": "r²SCAN, with Bader's analysis of the density", "program": "our DFT code", "known_error": "In our tests on over 100 crystals, our DFT code's and VASP's mean charges of an element differed by 0.01 e in the median, and by about 0.3 e at most, in perchlorates, where our DFT code's match a calculation with all the electrons."}, "notes": ["A Bader charge is not an oxidation state: in a salt it's usually smaller, and in an alloy it also counts how the atoms share the space.", "Our own script averages the atoms' charges, and gives any maximum of the density on a bond between two like atoms of a non-metal or metalloid to those atoms.", "Electrons between the atoms, as in an electride, count as an atom's unless the density has a maximum there."], "values": {"mean_charges_e": {"Ag": -0.16, "Zn": 0.29, "Ga": 0.16}, "mean_basin_volumes_Å3": {"Ag": 18.6, "Zn": 17.1, "Ga": 17.0}}, "structure": {"cell": {"a": 7.213, "c": 17.819}, "sites": [["Ag", "6c", 0, 0, 0.2587], ["Ag", "18f", 0.0248, 0.241, 0.1247], ["Zn", "3a", 0, 0, 0], ["Ga", "18f", 0.0609, 0.8199, 0.3939]], "relaxed_in": "r²SCAN", "starting_structure": "a calculated one from the Alexandria database"}, "ground_state": {"method": "r²SCAN", "program": "our DFT code", "energy_above_hull_meV_per_atom": 70, "magnetic_order": "none"}, "run_times": {"this_property": ["Our DFT code, r²SCAN single point with Bader charges (15 atoms, 7×7×7 k-mesh): 19 s on 16 vCPUs (Intel Xeon)."]}}